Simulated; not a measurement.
{"formula": "LiMnP2S6", "space_group": "C2", "property": "magnetic ground state among collinear orders", "method": {"name": "r²SCAN+rVV10", "program": "dft", "known_error": "On insulators without a U in our tests, it told rightly whether a magnet has a net moment or is an antiferromagnet in 124 of 135, missed measured ordered moments by 0.4 μB on average, and gave an order to 9 of 22 that really have none. Its competing phases and elements may have used any of our builds. Put on one zero, their energies agreed within 0.13 meV per atom in nine of ten, but about one magnetic run in fifty ended in another state."}, "notes": ["The moments are spins alone, and a site's is that within a sphere whose radius is about 0.4 of its atom's shortest bond.", "A label such as S2 counts that element's sites, in the structure's order."], "caution": "Some of these results are doubtful; see the notes after them.", "values": {"magnetic_order": "antiferromagnetic", "kind_of_order_is_decided_in_this_method": true, "net_moment_μB_per_formula_unit": 0.0, "site_moments_μB": {"Mn": [3.69, -3.69], "S2": [0.04, -0.04]}, "list_of_orders": [{"order": "the ground state's order (spins opposed in none of the Mn–Mn pairs at 5.90 Å, all at 5.99 Å and all at 6.69 Å)", "energy_meV_per_magnetic_atom": -4.2}, {"order": "spins opposed in none of the Mn–Mn pairs at 5.90 Å, all at 5.99 Å and half at 6.69 Å", "energy_meV_per_magnetic_atom": -2.9}, {"order": "spins opposed in none of the Mn–Mn pairs at 5.90 Å, all at 5.99 Å and none at 6.69 Å", "energy_meV_per_magnetic_atom": -1.9}, {"order": "parallel spins", "energy_meV_per_magnetic_atom": 0}, {"order": "spins opposed in all of the Mn–Mn pairs at 5.90 Å, half at 5.99 Å and all at 6.69 Å", "energy_meV_per_magnetic_atom": 5.5}]}, "structure": {"cell": {"a": 5.895, "b": 10.447, "c": 6.692, "beta": 105.3}, "sites": [["Li", "2a", 0, 0, 0], ["Mn", "2a", 0, 0.6736, 0], ["P", "4c", 0.0572, 0.3366, 0.1686], ["S", "4c", 0.2321, 0.5013, 0.252], ["S", "4c", 0.2391, 0.6737, 0.7642], ["S", "4c", 0.2528, 0.8223, 0.2539]], "relaxed_in": "r²SCAN+rVV10", "starting_structure": "a calculated one, made by putting other elements into a structure from the Materials Project or the Crystallography Open Database and relaxing it with the learned potential PET-OMat"}, "ground_state": {"method": "r²SCAN+rVV10", "program": "dft", "energy_above_hull_meV_per_atom": 9}, "notes_on_the_results": {"notes": ["By their coarse meshes of k-points, the list's energies can be several meV off.", "Spins are parallel out to 5.90 Å, and opposed in all of the Mn–Mn pairs at 6.00 Å and in all at 6.69 Å.", "This is the lowest state found from 11 collinear starts. The list's distances and energies, per Mn, are from rougher runs with fewer k-points, on the structure relaxed from parallel spins. With the two compared states relaxed and with the full k-points, this state lies 5.0 meV per Mn below parallel spins. The list leaves out further states, from +3.6 up.", "Calculated moments can open a gap as narrow as this crystal's in one that is really a metal, as r²SCAN's do in TaSe₂, though a real gap may also be wider."]}}